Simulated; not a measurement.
{"formula": "HfNb2Co9", "space_group": "R-3m", "property": "magnetocrystalline anisotropy and orbital moments", "method": {"name": "r²SCAN with spin–orbit coupling, in the projected form, by second variation, summed by tetrahedra, without the spins' canting", "program": "dft", "known_error": "On 20 ferromagnetic metals in our tests, given their measured structures and orders, it had the measured easy direction for 16 and the anisotropy constant within a factor of two for 10, but another order can reverse its sign. r²SCAN has no unique form for spins that can tilt. On 60 random magnets with small cells, in the DFT code but with smearing, older PAW data and coarser k-meshes, the spin–orbit part in its multicollinear form, which we trust less, differed from the projected form's by a median of 21%, and had the other sign for 6."}, "notes": ["The anisotropy field is 2K/M, the magnetic hardness is √(K/μ₀M²), and the bound on the energy product is for a coercivity as large as that field.", "With so heavy an element, second variation can be a third off a self-consistent result.", "The anisotropy is for 0 K, and includes the dipolar energy. We haven't tested the orbital moments against measurements.", "An element's sites are numbered as they come in the structure.", "The remaining notes are on the crystal's structure and ground state.", "r²SCAN puts the magnetic metals Cr, Fe and Co too low in energy beside many of their compounds, so one that has been made can seem unstable, most of all where that element is among its competing phases.", "r²SCAN can give a metal moments that are too large, or that the real one lacks, and can choose the wrong order."], "structure": {"cell": {"a": 4.754, "c": 23.519}, "sites": [["Hf", "3a", 0, 0, 0], ["Nb", "6c", 0, 0, 0.1436], ["Co", "3b", 0, 0, 0.5], ["Co", "6c", 0, 0, 0.3327], ["Co", "18h", 0.1663, 0.8337, 0.2493]], "relaxed_in": "r²SCAN", "starting_structure": "a calculated one from the Alexandria database"}, "values": {"anisotropy_constant_MJ_per_m3": 2.64, "anisotropy_energy_meV_per_magnetic_atom": 0.28, "easy_axis": "c", "direction_is_clear_of_the_k_point_error": true, "anisotropy_field_T": 6.4, "magnetic_hardness_parameter": 1.75, "bound_on_the_energy_product_kJ_per_m3": 214, "spin_magnetisation_T": 1.04, "orbital_moments_μB": {"spins along c": {"Hf": -0.039, "Nb": 0.01, "Co1": 0.1, "Co2": 0.121, "Co3": 0.087}, "spins along a": {"Hf": -0.039, "Nb": 0.012, "Co1": 0.084, "Co2": 0.083, "Co3": 0.086}}}, "ground_state": {"method": "r²SCAN", "program": "dft", "energy_above_hull_meV_per_atom": 53, "magnetic_order": "ferromagnetic"}, "notes_on_the_results": {"notes": ["Spin–orbit coupling is added to the collinear state by second variation. In r²SCAN the spin moments within atomic spheres are Hf −0.33, Nb 0.05, Co1 1.71, Co2 1.69, Co3 1.70 μB. The magnetic atoms are taken to be those of Co1, Co2 and Co3.", "The easy axis is c. Spins at right angles to it, along a, cost 0.281 meV per magnetic atom more, so K = 2.64 MJ/m³, to within about 0.12 from the k-points and how they are summed.", "In meV per magnetic atom, the energy along a less that along c is made of +0.297 from spin–orbit coupling in second variation with smearing, −0.025 from removing the smearing and +0.008 from the dipolar fields between the atoms (without a sample's shape). Half the change in each element's spin–orbit energy is Hf +0.006, Nb +0.029, Co +0.252. That splits what two elements cause together equally between them, and would add up to the first part if second order were exact.", "Orbital moments are means over a site's atoms, projected on orthogonalised (Löwdin) atomic orbitals, in second variation, and positive where parallel to the atom's spin.", "The dipolar part is summed over the spin density of the run without spin–orbit coupling. It leaves out each atom's field on itself, taking an atom to be all the points that lie nearest to it. With touching spheres as the atoms, it would be +0.009 meV per magnetic atom, in place of +0.008.", "In its projected form, r²SCAN sees the spin density only along the direction that is being tested, so a tilt of the spins away from that direction has no exchange field. Symmetry lets the spins cant when they lie along some of these directions. The projected form leaves out the energy of that canting, which can exceed the whole anisotropy, and reverse its sign.", "The finest k-mesh has 2,048 points. The directions' energies are summed on it by tetrahedra, which have no smearing but converge more slowly with the k-mesh. The density, the spin and orbital moments and the elements' shares have a Gaussian smearing of 0.1 eV. The PAW data and the cutoff, of 561 eV, are the defaults of the DFT code."]}, "run_times": {"this_property": ["r²SCAN single point (12 atoms, 256 k-points, spin-polarised): 61 s on 4 vCPUs (Intel Xeon).", "NumPy and SciPy, dipolar sum over the spin density: 10 s on 4 vCPUs (Intel Xeon).", "r²SCAN single point with force-theorem magnetic anisotropy, continued from the converged state (12 atoms, 256 k-points, 2,048-point k-mesh for the non-self-consistent bands, spin-polarised): 10 min on 4 vCPUs (Intel Xeon).", "Together these used 45 vCPU-minutes."]}}